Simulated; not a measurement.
{"formula": "Sr2TaN3", "space_group": "Cmc2_1", "property": "point defect", "of": {"defect": "interstitial H"}, "method": {"name": "HSE06 supercell at one k-point, with the atoms held where r²SCAN left them after a search in PBEsol, and corrected for its size", "program": "VASP 6.6.1, with our DFT code for the band gap and the permittivities, and pydefect 0.10.1 for the correction", "known_error": "Hydrogen's levels were 0.09 eV from measured ones on average in eight semiconductors, though in wide gaps it came out deep where a shallow state is also seen."}, "notes": ["Charges from +1 to −1 were calculated, in a supercell of 72 atoms whose images lie 11.2 Å apart. There, at one mean-value k-point, away from Γ, VASP relaxed twelve defect structures with PBEsol, and then, with r²SCAN, the best at each charge that the defect held. A relaxation stops, often at its first step in the second functional, once it is predicted to gain under 4 meV more in the first or 8 meV in the second, and that gain is counted. One that runs out of steps may have up to 50 meV left. The size correction (after Kumagai and Oba) uses a static permittivity of 9.3 to 12.9 by axis.", "VASP then ran HSE06 on four of the defect's structures and on the perfect cell, with the atoms held. Those are the states that were stable in r²SCAN or might become so, and the hybrid hasn't tested any other charge. The valence-band top is the perfect cell's highest level, moved by r²SCAN's step from its k-point to the true top, and the gap of 3.3 eV is HSE06's by our DFT code. These values leave out spin–orbit coupling, which hardly changes the ground state's gap.", "Only its likeliest places were calculated, so a lower one may have been missed. Only the nearest neighbours are listed, so longer bonds may be left out.", "The remaining notes are on the crystal's structure and ground state.", "The gap in r²SCAN is typically 20 to 30% too narrow, by our tests."], "caution": "Some of these results are doubtful; see the notes after them.", "values": {"host_band_gap_eV": 3.29, "stable_charges": [1, -1], "transition_levels": [{"charges": "+1/-1", "above_valence_band_eV": 2.25, "below_conduction_band_eV": 1.03}]}, "structure": {"cell": {"a": 11.783, "b": 6.869, "c": 5.579}, "sites": [["Sr", "8b", 0.1612, 0.1703, 0], ["Ta", "4a", 0, 0.345, 0.4732], ["N", "4a", 0, 0.3933, 0.1271], ["N", "8b", 0.1366, 0.198, 0.5318]], "relaxed_in": "r²SCAN", "starting_structure": "a guess, made by putting other elements into another crystal's structure, and relaxing or resizing it with learned potentials"}, "ground_state": {"method": "r²SCAN", "program": "our DFT code", "energy_above_hull_meV_per_atom": 0, "magnetic_order": "none"}, "notes_on_the_results": {"notes": ["As the Fermi level rises through the gap, the defect's charge goes from +1 to −1. (+1/−1) lies 2.25 eV above the valence-band top and 1.03 eV below the conduction-band bottom. It takes more than one electron at once (negative U), and there the charge 0 lies 0.83 eV higher.", "Counting from the valence-band top, the study from r²SCAN's energies, in the same gap, has (+1/−1) at 2.24 eV.", "At a charge of +1, it has 1 N at 1.03 Å. At a charge of −1, it has 4 Sr at 2.30 to 2.76 Å, 3 N at 2.70 to 2.81 Å and 1 Ta at 2.79 Å.", "HSE06 often makes so wide a gap too narrow, by a few tenths of an eV or, in the widest, by over 2 eV, so levels may lie further from one edge or both than is given, and one just inside the true gap may be missed."]}, "run_times": {"this_property": ["Our DFT code, r²SCAN single point (12 atoms, 48 k-points): 14 s on 4 vCPUs (Intel Xeon).", "Our DFT code, HSE06 single point (12 atoms, 48 k-points): 53 s on 16 vCPUs (Intel Xeon).", "Our DFT code, r²SCAN single point with band energies (12 atoms, 90 k-points, bands at 4 k-points): 20 s on 4 vCPUs (Intel Xeon).", "Our DFT code, r²SCAN DFPT Γ-point phonons, permittivity and Born charges with their ground state (12 atoms, 72 k-points, further k-points of its own for the field's response): 28 s on 16 vCPUs (AMD EPYC).", "pydefect, finite-size charge corrections, 22 runs: 2 to 5 s each on 4 vCPUs, summing to 65 s.", "Its runs, timed or not, include those on the perfect crystal, and the semilocal search for the defect's structures."]}}